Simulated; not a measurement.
{"material": "amorphous SiO₂/largely crystalline HfO₂ with an oxide layer of 75% Dy and 25% Na", "family": "dipole layers between amorphous silica and largely crystalline hafnia", "design": {"dopant": "Na", "codopant": "Dy", "share": 75}, "added_cations_1e14_per_cm2": {"Dy": 5.44, "Na": 1.81}, "method": "Learned potentials made this structure. NEP89 quenched the two films, and PET-MAD relaxed them, and then, with every mass set to 25 u, melted the middle of the stack at 5000 K, held it at 3200 K for 4.5 ps, cooled it to 1400 K in 9 ps and then to 100 K, and relaxed it. r²SCAN in our DFT code at 500 eV (PAW, Γ point, dipole correction) then relaxed it for up to 12 steps, towards 0.12 eV/Å. Atoms tagged 0 stayed where the potentials put them, and those tagged 2 moved as one body. The undoped stacks' and crystalline oxides' values were calculated beforehand in our DFT code, with the same PAW files. A threshold shift is the vacuum step of a blank, which is the same stack with a layer of HfO₂, less this stack's. The learned potential is poor for open 4f shells, so it melted Y in place of Dy, and only the DFT relaxation tells the two apart. There Dy is trivalent, with its 4f electrons held in the core, so their levels are left out of the gap.", "check_against_measurements": "This method missed its check: for six elements, differences between mean shifts were 0.32 V off, where 0.25 was allowed and predicting no change gives 0.44. That supports a large change's direction, and not its size. The other quantities are unchecked. Measured with Dy alone, in other stacks: about −0.25 V from a 1 nm cap, of which an unknown share reached the interface (Van Elshocht et al., Journal of Vacuum Science and Technology B 27, 209, 2009). No measured shift was compared for Na.", "limits": "There is no silicon channel, gate metal or fixed charge, and the layer was put at the interface by hand. The potentials have no explicit long-range electrostatics. PET-MAD's energies favour large dipoles more than r²SCAN's do, so it probably exaggerates differences between layers. The slab's free faces can set its gap. The melt's height is fixed by an assumed volume for each oxide, which the added thickness mostly repeats.", "note": "This is one small glass. Its step scatters from glass to glass by 0.6 to 1.2 V, depending on the layer, so only the mean of many is a prediction. A state's shares are as our DFT code divides it among the atoms, and another division would give other shares.", "caution": "Some of these results are doubtful; see the notes after them.", "zero_of_the_shifts": "The blank only adds HfO₂ to HfO₂, which should shift nothing, yet its vacuum step lies 0.26 ± 0.05 V from that of the stack with no layer, for an unknown cause. So the zero of these shifts is unsure by about that much, and those from the blank were mostly more negative than the measured ones.", "threshold_shift_of_all_cells_V": {"mean": -0.84, "standard_error": 0.089, "cells": 127, "mean_from_the_stack_with_no_layer": -0.579}, "r2SCAN": {"vacuum_step_hafnia_less_silica_eV": 0.827, "slab_gap_eV": 3.056, "highest_filled_state_shares": {"O": 0.95, "Si": 0.0, "Hf": 0.05, "Na": 0.0, "Dy": 0.0}, "lowest_empty_state_shares": {"O": 0.54, "Si": 0.11, "Hf": 0.0, "Na": 0.0, "Dy": 0.36}, "threshold_shift_V": -2.165, "largest_force_left_eV_per_angstrom": 0.282, "dopants": {"Dy": {"effective_coordination_number": 5.13, "oxygen_bond_angstrom": 2.252, "share_of_its_oxygens_on_Si": 0.52, "share_of_its_oxygens_on_Hf": 0.56}, "Na": {"effective_coordination_number": 4.79, "oxygen_bond_angstrom": 2.295, "share_of_its_oxygens_on_Si": 0.4, "share_of_its_oxygens_on_Hf": 0.7}}, "Si_O_Si_bridges": 42, "oxygens_on_one_Si": 12, "O_O_bonds": 0}, "structure_from_the_learned_potentials": {"cell_angstrom": [10.5, 10.5, 29.0], "elements": "O Si O O O O Si O O O Si O O O Si O O Si O Si O Si O O O Si O Si Si O Si Si O O O O Si O O O O O Si O O O O O Si Si Si Si O O O O O O O O Si O O Si Si Si O O Si O Si O Hf O O O Hf Hf Hf O O O Hf Hf O O O Hf Hf O O Hf O O O O Hf O O Hf Hf Hf O O O O O O Hf O Hf O O O O O Hf O Hf Hf O Hf O Hf O O O O O O Hf O Hf O O O O O Hf Hf O O O O Na O O O Dy Dy Dy Dy Dy Na O Dy O O O O O O", "tags": "101011110110010110111010100010111101110000100001001010100100000101101100222222211122122112121111122112221122211121212121212121212211221212111211111111111111111111", "positions_angstrom": [[0.548, 4.7, 15.193], [9.276, 6.598, 8.876], [9.044, 0.759, 13.604], [2.996, 5.014, 5.159], [6.652, 2.951, 10.592], [0.217, 7.947, 12.1], [1.163, 2.626, 12.729], [8.285, 0.012, 15.951], [1.563, 6.036, 6.89], [8.9, 6.437, 10.434], [7.512, 0.99, 13.039], [9.256, 2.443, 7.443], [2.486, 1.594, 8.883], [9.781, 2.339, 15.655], [8.118, 1.306, 7.332], [7.524, 0.618, 11.444], [4.717, 3.674, 12.221], [5.619, 5.34, 8.43], [5.945, 9.511, 16.393], [6.656, 0.306, 15.758], [10.225, 3.22, 13.211], [3.418, 9.474, 7.413], [2.906, 10.272, 11.494], [8.483, 7.932, 8.357], [4.98, 8.651, 11.077], [4.455, 5.193, 5.862], [5.246, 6.572, 5.499], [1.819, 4.564, 6.226], [9.861, 3.727, 14.748], [4.248, 5.209, 7.52], [4.142, 9.968, 10.542], [1.734, 2.816, 9.739], [6.987, 2.53, 13.12], [2.155, 3.936, 12.811], [0.328, 7.123, 8.822], [7.909, 8.23, 11.846], [9.511, 0.761, 15.198], [2.824, 3.93, 10.289], [0.644, 3.569, 8.73], [4.739, 2.2, 7.576], [10.146, 8.079, 6.448], [4.772, 8.794, 6.837], [9.234, 7.351, 11.879], [6.522, 4.073, 7.911], [7.016, 1.912, 6.298], [3.622, 9.763, 9.016], [6.17, 6.789, 7.958], [5.211, 0.712, 10.346], [5.922, 2.996, 6.82], [5.887, 7.631, 6.584], [6.675, 1.364, 10.242], [8.675, 8.676, 6.932], [6.521, 0.229, 14.094], [8.685, 10.321, 6.981], [1.06, 2.223, 11.124], [0.257, 4.085, 6.123], [2.465, 3.141, 6.747], [1.704, 1.442, 13.708], [2.119, 8.528, 7.266], [7.323, 1.287, 8.747], [10.026, 3.853, 7.576], [3.101, 0.407, 6.68], [5.366, 3.873, 5.56], [3.352, 4.42, 11.772], [0.922, 7.451, 7.329], [7.774, 5.598, 13.73], [8.403, 4.473, 14.725], [9.201, 5.213, 7.977], [6.323, 3.561, 12.057], [5.598, 5.58, 9.996], [3.167, 1.871, 7.428], [7.318, 8.254, 6.094], [9.612, 2.421, 22.312], [8.257, 9.424, 23.772], [3.007, 5.92, 23.782], [8.257, 5.92, 23.774], [9.625, 5.919, 22.305], [6.956, 4.168, 23.411], [9.625, 9.422, 22.303], [9.3, 5.962, 20.121], [6.504, 7.49, 18.164], [1.501, 0.976, 17.848], [1.71, 7.67, 23.412], [6.962, 7.671, 23.403], [1.596, 5.954, 19.862], [8.199, 0.684, 21.822], [5.807, 2.423, 23.84], [0.077, 2.488, 18.589], [8.004, 7.621, 19.662], [2.949, 4.163, 21.831], [2.788, 8.313, 13.755], [1.702, 0.672, 23.419], [1.642, 9.515, 19.748], [4.369, 0.601, 18.339], [4.134, 9.297, 20.147], [6.804, 5.845, 20.043], [5.262, 9.238, 18.305], [0.555, 2.421, 23.841], [5.478, 4.168, 22.027], [5.131, 2.554, 17.949], [2.652, 4.166, 19.694], [4.373, 5.921, 22.309], [0.229, 4.168, 22.029], [5.817, 5.926, 23.832], [3.085, 9.79, 16.06], [9.301, 2.464, 20.238], [2.961, 7.673, 21.828], [5.477, 0.675, 22.027], [4.36, 2.422, 22.318], [1.523, 2.362, 20.021], [2.822, 0.717, 19.695], [1.334, 4.024, 18.081], [5.818, 9.419, 23.833], [3.968, 7.599, 18.016], [5.488, 7.672, 22.015], [9.366, 0.835, 18.26], [6.956, 0.674, 23.41], [6.855, 9.6, 19.462], [4.372, 9.422, 22.311], [2.263, 1.014, 15.974], [2.998, 2.424, 23.8], [2.653, 7.695, 19.688], [8.2, 4.162, 21.823], [7.848, 4.074, 19.63], [0.566, 5.924, 23.836], [3.599, 2.343, 16.411], [3.006, 9.424, 23.783], [4.071, 2.511, 20.036], [0.229, 0.675, 22.028], [2.948, 0.684, 21.832], [5.363, 5.877, 18.633], [4.092, 5.976, 20.2], [1.704, 4.168, 23.418], [8.249, 2.423, 23.791], [0.369, 10.456, 15.471], [0.239, 7.671, 22.019], [6.795, 2.204, 19.421], [8.212, 7.673, 21.818], [8.061, 0.687, 19.762], [2.527, 7.876, 16.116], [9.309, 9.373, 20.167], [0.565, 9.418, 23.834], [6.999, 4.997, 12.396], [9.186, 7.694, 18.034], [2.705, 4.382, 16.228], [9.185, 6.247, 13.105], [9.235, 4.029, 18.198], [6.28, 1.661, 16.512], [0.044, 9.461, 18.232], [0.043, 5.882, 18.271], [4.597, 7.172, 13.533], [1.487, 9.721, 12.919], [1.28, 6.283, 13.705], [7.667, 7.868, 16.187], [1.463, 7.686, 17.886], [6.571, 7.52, 10.308], [3.431, 6.32, 15.194], [3.397, 5.981, 12.161], [6.734, 6.637, 14.358], [0.796, 7.517, 15.311], [3.969, 4.369, 18.142], [6.442, 4.263, 18.065]]}, "structure_after_r2SCAN": {"cell_angstrom": [10.5, 10.5, 29.0], "elements": "O Si O O O O Si O O O Si O O O Si O O Si O Si O Si O O O Si O Si Si O Si Si O O O O Si O O O O O Si O O O O O Si Si Si Si O O O O O O O O Si O O Si Si Si O O Si O Si O Hf O O O Hf Hf Hf O O O Hf Hf O O O Hf Hf O O Hf O O O O Hf O O Hf Hf Hf O O O O O O Hf O Hf O O O O O Hf O Hf Hf O Hf O Hf O O O O O O Hf O Hf O O O O O Hf Hf O O O O Na O O O Dy Dy Dy Dy Dy Na O Dy O O O O O O", "tags": "101011110110010110111010100010111101110000100001001010100100000101101100222222211122122112121111122112221122211121212121212121212211221212111211111111111111111111", "positions_angstrom": [[0.231, 4.936, 15.056], [9.276, 6.598, 8.876], [8.862, 0.992, 13.512], [2.996, 5.014, 5.159], [6.346, 3.014, 10.444], [0.23, 7.943, 11.883], [0.949, 2.658, 12.615], [7.907, 0.133, 15.704], [1.563, 6.036, 6.89], [8.86, 6.419, 10.406], [7.379, 1.187, 12.88], [9.256, 2.443, 7.443], [2.486, 1.594, 8.883], [9.603, 2.492, 15.522], [8.118, 1.306, 7.332], [7.547, 0.806, 11.314], [4.619, 3.999, 12.225], [5.619, 5.34, 8.43], [5.533, 9.676, 15.983], [6.298, 0.461, 15.413], [10.075, 3.399, 13.077], [3.418, 9.474, 7.413], [2.808, 10.301, 11.458], [8.483, 7.932, 8.357], [4.876, 8.571, 11.083], [4.455, 5.193, 5.862], [5.246, 6.572, 5.499], [1.819, 4.564, 6.226], [9.62, 3.876, 14.607], [4.248, 5.209, 7.52], [4.061, 9.936, 10.578], [1.691, 2.776, 9.714], [6.862, 2.727, 12.937], [2.043, 3.881, 12.734], [0.328, 7.123, 8.822], [7.956, 8.411, 11.623], [9.21, 0.902, 15.119], [2.798, 3.862, 10.226], [0.644, 3.569, 8.73], [4.739, 2.2, 7.576], [10.146, 8.079, 6.448], [4.772, 8.794, 6.837], [9.216, 7.454, 11.758], [6.522, 4.073, 7.911], [7.016, 1.912, 6.298], [3.622, 9.763, 9.016], [6.17, 6.789, 7.958], [5.187, 0.631, 10.352], [5.922, 2.996, 6.82], [5.887, 7.631, 6.584], [6.568, 1.42, 10.177], [8.675, 8.676, 6.932], [6.276, 0.391, 13.754], [8.685, 10.321, 6.981], [0.893, 2.239, 11.03], [0.257, 4.085, 6.123], [2.465, 3.141, 6.747], [1.385, 1.453, 13.59], [2.119, 8.528, 7.266], [7.323, 1.287, 8.747], [10.026, 3.853, 7.576], [3.101, 0.407, 6.68], [5.366, 3.873, 5.56], [3.172, 4.476, 11.685], [0.922, 7.451, 7.329], [7.626, 5.742, 13.55], [8.152, 4.571, 14.537], [9.201, 5.213, 7.977], [6.186, 3.745, 11.886], [5.533, 5.63, 9.979], [3.167, 1.871, 7.428], [7.318, 8.254, 6.094], [9.234, 2.59, 21.847], [7.879, 9.594, 23.308], [2.628, 6.089, 23.318], [7.878, 6.089, 23.309], [9.246, 6.088, 21.84], [6.577, 4.337, 22.947], [9.246, 9.591, 21.839], [8.949, 6.126, 19.637], [6.181, 7.679, 17.749], [1.204, 1.182, 17.54], [1.332, 7.839, 22.948], [6.583, 7.84, 22.939], [1.23, 6.131, 19.392], [7.82, 0.854, 21.357], [5.429, 2.592, 23.376], [-0.249, 2.669, 18.178], [7.696, 7.798, 19.202], [2.57, 4.332, 21.366], [3.198, 8.608, 13.651], [1.324, 0.842, 22.955], [1.308, 9.639, 19.255], [4.016, 0.771, 17.906], [3.782, 9.442, 19.69], [6.462, 6.011, 19.613], [4.922, 9.428, 17.925], [0.176, 2.59, 23.377], [5.099, 4.337, 21.563], [4.816, 2.743, 17.563], [2.31, 4.34, 19.256], [3.994, 6.09, 21.845], [-0.15, 4.337, 21.564], [5.438, 6.095, 23.367], [2.687, 9.994, 15.669], [8.94, 2.644, 19.778], [2.583, 7.842, 21.363], [5.098, 0.844, 21.563], [3.982, 2.591, 21.854], [1.172, 2.559, 19.639], [2.459, 0.891, 19.26], [1.022, 4.17, 17.65], [5.44, 9.588, 23.369], [3.664, 7.758, 17.536], [5.109, 7.841, 21.551], [9.073, 1.006, 17.814], [6.577, 0.842, 22.946], [6.523, 9.801, 19.012], [3.994, 9.591, 21.847], [1.966, 1.237, 15.706], [2.62, 2.593, 23.336], [2.303, 7.839, 19.221], [7.821, 4.331, 21.358], [7.524, 4.256, 19.17], [0.187, 6.093, 23.371], [3.332, 2.539, 16.004], [2.628, 9.593, 23.319], [3.724, 2.676, 19.574], [-0.15, 0.844, 21.564], [2.569, 0.853, 21.368], [5.058, 6.05, 18.208], [3.732, 6.166, 19.736], [1.325, 4.337, 22.954], [7.87, 2.592, 23.326], [0.005, 10.537, 15.435], [-0.139, 7.84, 21.554], [6.465, 2.369, 18.966], [7.834, 7.842, 21.354], [7.749, 0.859, 19.303], [2.451, 8.012, 15.712], [8.967, 9.534, 19.687], [0.186, 9.587, 23.37], [6.952, 5.164, 12.15], [8.874, 7.856, 17.549], [2.417, 4.509, 15.9], [9.056, 6.42, 13.032], [8.909, 4.201, 17.738], [5.965, 1.844, 16.112], [-0.25, 9.606, 17.72], [-0.282, 6.035, 17.797], [4.459, 7.106, 13.162], [1.465, 9.628, 13.039], [1.096, 6.222, 13.442], [7.334, 8.133, 15.825], [1.157, 7.8, 17.315], [6.538, 7.588, 10.255], [3.032, 6.287, 14.729], [2.962, 6.057, 11.878], [6.539, 6.763, 14.113], [0.819, 7.957, 14.583], [3.66, 4.547, 17.73], [6.133, 4.445, 17.61]]}, "notes_on_the_results": {"known_limit": "Where our DFT code holds a lanthanide's 4f shell in the core, it uses pslibrary's PAW files with an added f projector. That projector was set by agreement with VASP, so a repeat in VASP isn't wholly independent. "}, "run_times": ["melt and quench of 2 cells with the learned potential PET-MAD, 64 runs (162 atoms): 2,286 to 7,151 s each on 4 vCPUs (AMD EPYC, Intel Xeon).", "r²SCAN relaxation in our DFT code, 127 runs (162 atoms): 120 to 1,140 s each on 16 vCPUs (AMD EPYC, Intel Xeon).", "HSE06 single point in our DFT code, 4 runs (162 atoms): 818 to 1,476 s each on 16 vCPUs (Intel Xeon)."]}